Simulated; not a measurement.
{"formula": "Ti8AlC4", "space_group": "I4/m", "property": "phonon-limited electrical resistivity", "method": {"name": "Harmonic phonons and their coupling to the electrons by linear response in r²SCAN, without spin–orbit coupling, and then the Boltzmann equation, whose result our own script scales to the converged plasma energy", "program": "dft", "known_error": "In our tests it gave 0.35 to 1.6 times the measured resistivities of 37 compounds, and typically 0.85 times."}, "notes": ["The mesh of phonons stands for a supercell 18 Å wide. The electrons' smearing of 0.4 eV, with which the phonons were calculated, can hide a weak charge-density wave. For the sums over the Fermi surface, the phonons and their coupling were interpolated onto a much denser mesh.", "The resistivity that is given without an axis is the inverse of the conductivity's mean over directions, the mean free path is a mean too, and the plasma energy a root mean square.", "In our tests on 20 superconductors, λ in r²SCAN was typically 1.5 times the value inferred from experiment."], "caution": "Some of these results are doubtful; see the notes after them.", "values": {"resistivity_300K_microohm_cm": 52, "resistivity_by_axis_300K_microohm_cm": {"a": 87, "c": 29}, "resistivity_rise_300K_percent_per_K": 0.44, "resistivity_77K_microohm_cm": 3.8, "resistivity_of_8nm_wire_along_best_of_three_axes_300K_microohm_cm": 36, "current_weighted_mean_free_path_300K_nm": 4.0, "drude_lifetime_300K_fs": 13, "electronic_thermal_conductivity_by_wiedemann_franz_300K_W_per_m_K": 14, "plasma_energy_eV": 2.7, "plasma_energy_by_axis_eV": {"a": 2.0, "c": 3.7}, "root_mean_square_fermi_speed_1e6_m_per_s": 0.25, "states_of_both_spins_at_fermi_level_per_eV_per_atom": 0.59, "electron_phonon_coupling_lambda": 0.36, "transport_electron_phonon_coupling": 0.38, "phonon_energy_below_which_half_of_the_transport_coupling_lies_meV": 31, "phonon_energy_below_which_half_of_the_resistivity_at_77K_lies_meV": 24}, "structure": {"cell": {"a": 10.59, "c": 3.114}, "sites": [["Ti", "8h", 0.0417, 0.3416, 0], ["Ti", "8h", 0.3113, 0.3517, 0], ["Al", "2a", 0, 0, 0], ["C", "8h", 0.1548, 0.6764, 0]], "relaxed_in": "r²SCAN", "starting_structure": "a calculated one from the Alexandria database"}, "ground_state": {"method": "r²SCAN", "program": "dft", "energy_above_hull_meV_per_atom": 34, "magnetic_order": "none"}, "notes_on_the_results": {"notes": ["In μΩ cm, the resistivity is 1207 times the transport coupling, λ_tr, over the square of the plasma energy in eV, times 0.84 for how fully 300 K excites the phonons, and times 1.00 for the rest: the current favours the states that scatter least, and the bands change within kT of the Fermi level. The rise with temperature and the value at 77 K are by Ziman's formula, which at 77 K lay 10 to 80% above the full Boltzmann equation in our tests.", "The wire is a square one along c, the best of three directions at right angles, whose walls scatter every electron diffusely. Wires in other directions may differ: in our two tests on cubic metals, they gave up to 7% more in NiAl, and about twice as much in ReO₃.", "The mean free path isn't scaled to the converged plasma energy, and its convergence with the mesh for the Fermi surface wasn't checked. With an eighth of the points on the mesh for the Fermi surface, the resistivity comes out within 1%, and the wire's differs by 1%. The full mesh's density of states is within 3% of the converged one. The phonons' own mesh wasn't refined."]}, "run_times": {"this_property": ["r²SCAN single point (13 atoms, 81 k-points): 8 s on 4 vCPUs (Intel Xeon).", "r²SCAN single point (13 atoms, 625 k-points): 8 s on 16 vCPUs (Intel Xeon).", "r²SCAN relaxation (13 atoms, 324 k-points, 2 steps): 7 s on 16 vCPUs (Intel Xeon).", "r²SCAN DFPT electron–phonon coupling with its ground state, Boltzmann resistivity and Eliashberg equations (13 atoms, 192 k-points, 24-point q-mesh, 3,000-point fine k- and q-mesh): 26 min on 60 vCPUs (Intel Xeon).", "Together these used 26 vCPU-hours."]}}